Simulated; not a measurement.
{"formula": "MgPd6Cu2", "space_group": "P-3m1", "property": "relaxed structure and formation energy", "method": {"name": "r²SCAN", "program": "dft", "known_error": "On alloys and other crystals with few anions or none in our tests, it missed measured formation enthalpies by 0.05 eV per atom and volumes by 1.5% on average. Its competing phases and elements may have used any of our builds. Put on one zero, their energies agreed within 0.13 meV per atom in nine of ten, but about one magnetic run in fifty ended in another state."}, "notes": ["A learned potential took the relaxation's first steps, and DFT finished it. No distortion of lower symmetry was looked for, except any that an order of spins or orbitals brings, so the crystal may be unstable against one.", "The hull is built from a list of measured and predicted phases of these elements, in the same method. Most of those were relaxed by a learned potential and then loosely by DFT, which in a few left the potential's cell as it was.", "In our tests the cohesive energies of 22 transition metals missed by 0.4 eV per atom on average, and a compound carries its elements' errors in proportion.", "The states at the Fermi level are averaged over about 0.1 eV.", "A label such as Pd1 counts that element's sites, in the structure's order.", "The formation energy is relative to hcp Mg, fcc Pd (ferromagnetic in r²SCAN, unlike the real metal; the moments lower that metal by about 10 meV per Pd atom) and fcc Cu."], "structure": {"cell": {"a": 4.339, "c": 7.907}, "sites": [["Mg", "1a", 0, 0, 0], ["Pd", "2c", 0, 0, 0.3236], ["Pd", "2d", "1/3", "2/3", 0.1093], ["Pd", "2d", "1/3", "2/3", 0.451], ["Cu", "2d", "1/3", "2/3", 0.7763]], "relaxed_in": "r²SCAN", "before_relaxation": {"source": "a calculated one from the Alexandria database", "space_group": "P-3m1", "cell": {"a": 4.396, "c": 7.996}, "sites": [["Mg", "1a", 0, 0, 0], ["Pd", "2c", 0, 0, 0.3243], ["Pd", "2d", "1/3", "2/3", 0.1094], ["Pd", "2d", "1/3", "2/3", 0.4515], ["Cu", "2d", "1/3", "2/3", 0.7763]]}}, "values": {"formation_energy_eV_per_atom": -0.216, "energy_above_hull_meV_per_atom": 58, "cohesive_energy_eV_per_atom": 4.01, "band_gap_eV": 0.0, "states_at_fermi_level_per_eV_per_atom": 0.79, "unenhanced_sommerfeld_coefficient_mJ_per_K2_per_mol_of_atoms": 1.87, "density_g_per_cm3": 10.17, "volume_Å3_per_atom": 14.32, "magnetic_order": "none", "dimensions_of_bonding": 3, "is_polar": false, "nearest_neighbours_Å": {"Mg–Pd": 2.56, "Pd–Cu": 2.57}, "neighbours": {"Mg": "8 Pd (2 at 2.56 and 6 at 2.65 Å) and 6 Cu at 3.07 Å", "Pd1": "1 Mg at 2.56 Å, 3 Cu at 2.63 Å and 10 Pd at 2.70 to 3.07 Å", "Pd2": "4 Cu (1 at 2.63 and 3 at 2.66 Å), 3 Mg at 2.65 Å and 7 Pd (1 at 2.70, 3 at 3.02 and 3 at 3.04 Å)", "Pd3": "4 Cu (1 at 2.57 and 3 at 3.08 Å) and 10 Pd (3 at 2.62, 4 at 2.70 and 3 at 3.07 Å)", "Cu": "11 Pd (8 at 2.57 to 2.66 and 3 at 3.08 Å) and 3 Mg at 3.07 Å"}, "lowest_mixture_of_other_formulas": [{"formula": "MgPd6Cu5", "space_group": "Cmmm", "share_of_atoms": 0.533, "formation_energy_eV_per_atom": -0.258, "structure_is_from": "OQMD"}, {"formula": "MgPd7", "space_group": "Fm-3m", "share_of_atoms": 0.267, "formation_energy_eV_per_atom": -0.263, "structure_is_by_analogy": true}, {"formula": "MgPd5", "space_group": "Cmmm", "share_of_atoms": 0.2, "formation_energy_eV_per_atom": -0.334, "structure_is_from": "Alexandria"}], "energy_above_that_mixture_meV_per_atom": 58}, "notes_on_the_results": {"notes": ["Another structure of this formula, one from Alexandria in space group P4_2/mnm, lies 33 meV per atom below the crystal. That structure has a formation energy of −0.249 eV per atom and 14.3 Å³ per atom, and is listed with 18 atoms in its primitive cell. On its own mesh of k-points, that structure's gap is zero in r²SCAN.", "No lower state came from starting with parallel or opposed spins."]}, "run_times": {"relaxation_and_ground_state": ["The learned potential PET-MAD, first guess at the structure, which DFT may not use (9 atoms): 18 s on 4 vCPUs (Intel Xeon).", "r²SCAN single point, 15 runs (9 atoms): from 9 s (81 k-points, spin-polarised) to 27 s (972 k-points) on 4 vCPUs (Intel Xeon), summing to 4.8 min.", "r²SCAN single point, 4 runs (18 atoms, spin-polarised, light settings): from 7 s (192 k-points) to 56 s (256 k-points) on 16 vCPUs, summing to 89 s.", "r²SCAN relaxation, 2 runs (9 atoms): 7 s (375 k-points, 5 steps) and 7 s (972 k-points, 4 steps) on 16 vCPUs (AMD EPYC).", "r²SCAN single point with band energies (9 atoms, 405 k-points, bands at 202 k-points): 7 s on 16 vCPUs (AMD EPYC).", "Together these used 50 vCPU-minutes."]}}